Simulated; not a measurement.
{"material": "amorphous La₀.₈Al₀.₂O₀.₉₁N₀.₃₉ on monolayer WS₂", "family": "amorphous insulators on monolayer channels", "design": {"channel": "WS2", "host": "La", "guest": "Al", "share": 0.2, "nitrogen": 0.3}, "what": "one periodic stack of amorphous La₀.₈Al₀.₂O₀.₉₁N₀.₃₉ and monolayer WS₂, with two interfaces", "formula": "Al9La36W12H8N19O43S24", "method": "A stack is periodic, with one perfect trigonal prismatic sheet of 12 formula units between the two faces of a film of the insulator. The film was melted and quenched alone by the learned potential PET-MAD, with every mass set to 25 u, and four hydrogens on each face, which extra anions balance (two H₂O in an oxide). Restraints kept it within 21 Å, the anions apart, and each hydrogen on an anion near its face. That potential, with D3's dispersion, laid the sheet on the film and set the stack's height. Then r²SCAN+rVV10 relaxed its atoms for up to about eight steps at Γ, and r²SCAN at one other k-point lined up the sheet and the film's middle by the potentials at their atoms. The insulator's edges are medians over 6 cells of the glass alone, which PET-MAD quenched and r²SCAN relaxed. They are from PBE0 with 1/ε∞ of exact exchange, in one snapshot of PET-MAD's zero-point and 300 K vibrations. The sheet is cut from the 2H crystal, as r²SCAN+rVV10 relaxes that. Its edges are the free sheet's in HSE06, each moved as spin–orbit coupling moves r²SCAN's. The code is our DFT code, but for the crystal, the spin–orbit shifts and the glass's ε∞, which are VASP's.", "check_against_measurements": {"summary": "This method failed its check, against 20 barriers for holes by photoemission on MoS₂ and WS₂ of one or more layers. A change of insulator was 1.31 eV off (root mean square), where 0.5 was allowed and predicting no change gives 1.28. The values were 1.0 eV off, and the worst, one each of TiO₂ and ZnO, 2.5 eV. Three changes of channel on silica were 0.95 eV off, against 0.57. Six conduction edges by internal photoemission were from 0.4 eV too low to 1.4 eV too high. These figures are from before hydrogen was tethered to the anions in the melt. The channel's gap, which the barrier for electrons subtracts, is unchecked, as are the density, the permittivity and the bonds.", "properties": {}}, "caveats": ["The barriers rest on the dipoles of the film's faces, which the potential and the assumed amount of hydrogen set, and the standard errors leave that out. The potential feels no long-range field, and nothing keeps a film unpolarised. So a stack's barriers are for the film's middle, between faces whose own can differ by 2 eV. An insulator that is grown on a sheet may meet it quite differently, and its screening of the sheet's gap isn't included.", "A stack has a gap if r²SCAN gives it over 0.3 eV at its one k-point. The others are averaged in, and the mean is unsound if they are the majority.", "By our own rule, a cell is partly crystallised if its cations' strongest Bragg peak is over half a perfect crystal's. Glassy ones have 0.15 to 0.4 of it, and some lie between.", "The hybrid's gaps of these glasses can miss those of real films by about 2 eV either way. Silica's is 9.9 eV against a measured 8.9 (Afanas'ev and Stesmans, 2000).", "The quick quench leaves defects in some films, such as molecules of water, or silicon with under four anions."], "this_stack": {"electron_barrier_ev": 2.137, "hole_barrier_ev": -0.837, "r2scan_gap_at_one_k_point_ev": 0.667}, "mean_of_all_stacks": {"electron_barrier_ev": null, "hole_barrier_ev": null, "percent_with_a_gap": 6.25}, "partly_crystallised": false, "strongest_bragg_peak_of_the_cations": 0.175, "closest_pair_across_without_hydrogen": {"atoms": "S–O", "angstrom": 2.87}, "hydrogens_on_no_anion": 0, "oxygens_with_two_or_more_hydrogens": 0, "quench_ps": 14.7, "structure_from_learned_potential": {"lattice_angstrom": [[10.97, 0.0, 0.0], [-5.485, 9.5, 0.0], [0.0, 0.0, 25.706]], "sites_fractional": [["W", 0.1884, 0.6529, 0.0626], ["S", 0.8554, 0.3201, 0.0025], ["S", 0.8531, 0.3189, 0.1248], ["W", 0.3535, 0.9859, 0.0619], ["S", 0.0204, 0.6508, 0.0037], ["S", 0.0225, 0.6537, 0.1243], ["W", 0.1868, 0.1524, 0.0632], ["S", 0.8531, 0.8188, 0.0036], ["S", 0.8548, 0.8197, 0.1247], ["W", 0.3553, 0.4864, 0.0635], ["S", 0.0213, 0.1548, 0.0037], ["S", 0.0217, 0.1535, 0.1252], ["W", 0.5222, 0.8194, 0.0621], ["S", 0.1877, 0.4848, 0.0027], ["S", 0.1884, 0.488, 0.1235], ["W", 0.522, 0.3193, 0.0628], ["S", 0.1852, 0.9861, 0.0012], ["S", 0.1884, 0.9865, 0.1236], ["W", 0.6871, 0.6516, 0.064], ["S", 0.3535, 0.3192, 0.0023], ["S", 0.3551, 0.3179, 0.1231], ["W", 0.8551, 0.9873, 0.0639], ["S", 0.5215, 0.6521, 0.0021], ["S", 0.5212, 0.654, 0.1244], ["W", 0.6881, 0.1527, 0.0631], ["S", 0.3535, 0.8186, 0.0007], ["S", 0.357, 0.8202, 0.1213], ["W", 0.8535, 0.4853, 0.0641], ["S", 0.5224, 0.1521, 0.0021], ["S", 0.5199, 0.1512, 0.1236], ["W", 0.0216, 0.8198, 0.0634], ["S", 0.6894, 0.4871, 0.0024], ["S", 0.6863, 0.4849, 0.1246], ["W", 0.0206, 0.3195, 0.0642], ["S", 0.6899, 0.9871, 0.0019], ["S", 0.6869, 0.9859, 0.1238], ["La", 0.23, 0.0481, 0.4953], ["O", 0.463, 0.0661, 0.5209], ["O", 0.1271, 0.6298, 0.7764], ["N", 0.7176, 0.7425, 0.7108], ["La", 0.3558, 0.2377, 0.7899], ["O", 0.9902, 0.344, 0.5245], ["O", 0.1665, 0.475, 0.8774], ["La", 0.5725, 0.1316, 0.4219], ["O", 0.294, 0.0892, 0.3031], ["La", 0.9922, 0.6406, 0.4198], ["O", 0.7267, 0.2828, 0.5551], ["La", 0.1997, 0.4481, 0.7415], ["La", 0.723, 0.8403, 0.8923], ["O", 0.0247, 0.021, 0.643], ["La", 0.4673, 0.0199, 0.279], ["La", 0.858, 0.7848, 0.5135], ["Al", 0.2703, 0.5982, 0.6278], ["O", 0.2945, 0.9873, 0.8162], ["La", 0.9534, 0.0747, 0.7229], ["O", 0.2414, 0.764, 0.5085], ["O", 0.8227, 0.6017, 0.7867], ["O", 0.9412, 0.5791, 0.2518], ["N", 0.3151, 0.4505, 0.2321], ["La", 0.2689, 0.1796, 0.6414], ["La", 0.0467, 0.8136, 0.2538], ["La", 0.5784, 0.5204, 0.4112], ["O", 0.6116, 0.89, 0.2946], ["La", 0.5495, 0.7564, 0.7696], ["N", 0.8692, 0.4747, 0.6987], ["La", 0.0673, 0.9546, 0.8547], ["La", 0.9221, 0.363, 0.6294], ["N", 0.989, 0.7113, 0.8847], ["La", 0.9704, 0.7953, 0.6453], ["La", 0.2934, 0.87, 0.7349], ["N", 0.5504, 0.705, 0.387], ["Al", 0.5888, 0.8767, 0.3636], ["O", 0.9437, 0.0218, 0.9058], ["La", 0.604, 0.4357, 0.5641], ["La", 0.5205, 0.0529, 0.8538], ["O", 0.6876, 0.0289, 0.4924], ["N", 0.0227, 0.8578, 0.4452], ["Al", 0.9702, 0.6155, 0.7477], ["O", 0.3466, 0.1564, 0.4112], ["N", 0.3926, 0.6386, 0.5713], ["La", 0.7586, 0.2332, 0.7551], ["Al", 0.4078, 0.2291, 0.3449], ["N", 0.5731, 0.2273, 0.3406], ["La", 0.5007, 0.6363, 0.2889], ["O", 0.4064, 0.3931, 0.3412], ["Al", 0.6307, 0.0947, 0.5435], ["Al", 0.269, 0.7401, 0.3551], ["La", 0.1423, 0.5464, 0.2424], ["La", 0.7417, 0.4955, 0.8668], ["La", 0.4015, 0.7016, 0.4751], ["O", 0.3517, 0.2652, 0.5527], ["N", 0.912, 0.5738, 0.5164], ["O", 0.5407, 0.9786, 0.7698], ["O", 0.9963, 0.3651, 0.3094], ["Al", 0.8618, 0.3896, 0.5075], ["O", 0.0876, 0.8512, 0.5614], ["O", 0.2053, 0.22, 0.8539], ["La", 0.6438, 0.4853, 0.7146], ["La", 0.7988, 0.4043, 0.3103], ["N", 0.2584, 0.8217, 0.2366], ["N", 0.4122, 0.4966, 0.786], ["O", 0.7868, 0.559, 0.3708], ["O", 0.0719, 0.1273, 0.5032], ["O", 0.3114, 0.4649, 0.4578], ["N", 0.9876, 0.267, 0.7768], ["O", 0.1342, 0.6435, 0.6066], ["O", 0.9548, 0.9468, 0.2963], ["La", 0.2139, 0.3687, 0.5375], ["La", 0.9859, 0.2383, 0.8666], ["O", 0.7283, 0.0456, 0.3819], ["O", 0.0362, 0.173, 0.3762], ["O", 0.6438, 0.5904, 0.4943], ["N", 0.2968, 0.6238, 0.311], ["La", 0.1057, 0.9957, 0.3676], ["O", 0.7153, 0.184, 0.2498], ["Al", 0.853, 0.7729, 0.7628], ["N", 0.4672, 0.8005, 0.866], ["O", 0.5922, 0.3095, 0.7769], ["O", 0.1338, 0.7825, 0.3424], ["N", 0.8454, 0.8997, 0.8066], ["O", 0.2062, 0.6276, 0.4105], ["La", 0.3545, 0.8901, 0.5902], ["O", 0.7531, 0.2123, 0.8522], ["O", 0.8087, 0.3214, 0.4439], ["La", 0.5975, 0.7766, 0.6283], ["N", 0.0289, 0.8078, 0.7347], ["N", 0.3779, 0.7076, 0.6856], ["O", 0.1633, 0.4129, 0.6399], ["O", 0.4338, 0.899, 0.3714], ["Al", 0.0839, 0.6873, 0.5448], ["O", 0.2911, 0.9835, 0.659], ["La", 0.8701, 0.0999, 0.3041], ["O", 0.5929, 0.9807, 0.5966], ["O", 0.8346, 0.1703, 0.6787], ["N", 0.4778, 0.2675, 0.8874], ["La", 0.3854, 0.4735, 0.8792], ["O", 0.7469, 0.684, 0.5962], ["N", 0.6294, 0.6065, 0.8843], ["O", 0.2087, 0.2241, 0.7226], ["La", 0.2046, 0.423, 0.3719], ["La", 0.1858, 0.6796, 0.8654], ["La", 0.9054, 0.152, 0.4545], ["O", 0.5119, 0.3634, 0.6454], ["H", 0.2982, 0.362, 0.2515], ["H", 0.2814, 0.8472, 0.1982], ["H", 0.3394, 0.4343, 0.1956], ["H", 0.7424, 0.1991, 0.2136], ["H", 0.5256, 0.2859, 0.9229], ["H", 0.4511, 0.768, 0.9044], ["H", 0.3747, 0.2116, 0.8987], ["H", 0.9811, 0.7218, 0.9239]]}, "structure_after_r2scan": {"lattice_angstrom": [[10.97, 0.0, 0.0], [-5.485, 9.5, 0.0], [0.0, 0.0, 25.706]], "sites_fractional": [["W", 0.2583, 0.6903, 0.0642], ["S", 0.9244, 0.3545, 0.0026], ["S", 0.926, 0.3567, 0.1252], ["W", 0.4241, 0.0231, 0.0641], ["S", 0.093, 0.6891, 0.0023], ["S", 0.0908, 0.6877, 0.1255], ["W", 0.2575, 0.1886, 0.0638], ["S", 0.9254, 0.8553, 0.0039], ["S", 0.9257, 0.8551, 0.1257], ["W", 0.4264, 0.5238, 0.0647], ["S", 0.0903, 0.188, 0.0025], ["S", 0.0922, 0.1893, 0.1254], ["W", 0.5935, 0.8562, 0.0652], ["S", 0.2598, 0.5234, 0.0033], ["S", 0.2579, 0.524, 0.1245], ["W", 0.5917, 0.356, 0.0634], ["S", 0.2572, 0.0213, 0.0024], ["S", 0.2576, 0.0219, 0.1255], ["W", 0.7584, 0.6874, 0.0645], ["S", 0.4241, 0.358, 0.0031], ["S", 0.4258, 0.355, 0.1248], ["W", 0.9252, 0.0226, 0.0644], ["S", 0.5926, 0.6894, 0.0038], ["S", 0.5927, 0.6886, 0.1265], ["W", 0.7582, 0.1887, 0.0646], ["S", 0.4266, 0.8571, 0.0033], ["S", 0.4265, 0.8574, 0.1246], ["W", 0.925, 0.5226, 0.0635], ["S", 0.5924, 0.1881, 0.003], ["S", 0.5907, 0.1895, 0.125], ["W", 0.0923, 0.8542, 0.0644], ["S", 0.7574, 0.5221, 0.002], ["S", 0.7581, 0.5206, 0.1252], ["W", 0.0919, 0.3551, 0.0638], ["S", 0.7585, 0.0222, 0.0035], ["S", 0.7595, 0.0232, 0.1262], ["La", 0.2104, 0.0485, 0.4949], ["O", 0.4347, 0.0526, 0.5186], ["O", 0.0974, 0.606, 0.7759], ["N", 0.6957, 0.7331, 0.7143], ["La", 0.3256, 0.2168, 0.7888], ["O", 0.9634, 0.3388, 0.5244], ["O", 0.1322, 0.4497, 0.8842], ["La", 0.5532, 0.1249, 0.4205], ["O", 0.2772, 0.0862, 0.3026], ["La", 0.9886, 0.6424, 0.4223], ["O", 0.6975, 0.2732, 0.5526], ["La", 0.1663, 0.4245, 0.7404], ["La", 0.6936, 0.8163, 0.8889], ["O", 0.9935, 0.9995, 0.6431], ["La", 0.4591, 0.0279, 0.2785], ["La", 0.8417, 0.7826, 0.5138], ["Al", 0.2464, 0.5877, 0.6294], ["O", 0.2659, 0.9669, 0.818], ["La", 0.9238, 0.0524, 0.7223], ["O", 0.2083, 0.7366, 0.5056], ["O", 0.7986, 0.5837, 0.7871], ["O", 0.9323, 0.5782, 0.2487], ["N", 0.2881, 0.4258, 0.2327], ["La", 0.2412, 0.1625, 0.6394], ["La", 0.048, 0.8176, 0.2553], ["La", 0.5777, 0.5264, 0.4081], ["O", 0.5996, 0.8884, 0.2912], ["La", 0.5137, 0.7351, 0.7661], ["N", 0.8417, 0.4579, 0.6976], ["La", 0.0441, 0.9371, 0.8618], ["La", 0.8929, 0.347, 0.6273], ["N", 0.9647, 0.6808, 0.8932], ["La", 0.9467, 0.7753, 0.6447], ["La", 0.2647, 0.8533, 0.7344], ["N", 0.5334, 0.7015, 0.3825], ["Al", 0.5742, 0.8749, 0.3601], ["O", 0.9129, 0.9995, 0.9125], ["La", 0.577, 0.431, 0.5624], ["La", 0.492, 0.031, 0.8539], ["O", 0.6605, 0.0242, 0.4883], ["N", 0.001, 0.8525, 0.4454], ["Al", 0.9438, 0.5965, 0.7469], ["O", 0.3274, 0.1512, 0.4102], ["N", 0.3714, 0.6348, 0.5734], ["La", 0.7319, 0.2196, 0.7541], ["Al", 0.3909, 0.2256, 0.3448], ["N", 0.5591, 0.2288, 0.339], ["La", 0.4882, 0.6337, 0.2872], ["O", 0.3927, 0.3904, 0.3412], ["Al", 0.6036, 0.0856, 0.5409], ["Al", 0.2576, 0.7391, 0.3507], ["La", 0.1245, 0.5333, 0.2402], ["La", 0.7057, 0.4563, 0.8627], ["La", 0.3847, 0.6933, 0.4734], ["O", 0.3266, 0.2594, 0.5515], ["N", 0.8839, 0.567, 0.5172], ["O", 0.5182, 0.9676, 0.7711], ["O", 0.9875, 0.3647, 0.3064], ["Al", 0.8345, 0.3832, 0.5065], ["O", 0.0755, 0.8443, 0.5613], ["O", 0.1753, 0.1971, 0.8554], ["La", 0.6201, 0.4734, 0.7118], ["La", 0.7909, 0.406, 0.3107], ["N", 0.2528, 0.8314, 0.2268], ["N", 0.3798, 0.4768, 0.7883], ["O", 0.7852, 0.5618, 0.3703], ["O", 0.0447, 0.1206, 0.5053], ["O", 0.2844, 0.4583, 0.4581], ["N", 0.9559, 0.2446, 0.778], ["O", 0.1087, 0.6317, 0.6073], ["O", 0.9428, 0.946, 0.2933], ["La", 0.1881, 0.364, 0.5382], ["La", 0.9539, 0.2165, 0.8661], ["O", 0.7118, 0.0429, 0.3792], ["O", 0.0193, 0.1699, 0.3762], ["O", 0.6181, 0.5958, 0.4928], ["N", 0.2858, 0.6268, 0.3045], ["La", 0.0857, 0.9923, 0.3676], ["O", 0.7063, 0.1856, 0.2484], ["Al", 0.832, 0.7561, 0.7647], ["N", 0.4367, 0.7745, 0.8678], ["O", 0.5651, 0.2999, 0.7774], ["O", 0.1223, 0.782, 0.3407], ["N", 0.8358, 0.8822, 0.8122], ["O", 0.1978, 0.6264, 0.4053], ["La", 0.3295, 0.8751, 0.5882], ["O", 0.7237, 0.2107, 0.8537], ["O", 0.7867, 0.3184, 0.4423], ["La", 0.5779, 0.7684, 0.627], ["N", 0.0039, 0.7878, 0.7339], ["N", 0.3512, 0.6932, 0.688], ["O", 0.1368, 0.4018, 0.6391], ["O", 0.4208, 0.8986, 0.3664], ["Al", 0.0584, 0.6736, 0.545], ["O", 0.2689, 0.9697, 0.6592], ["La", 0.8567, 0.0975, 0.3026], ["O", 0.5709, 0.9717, 0.5934], ["O", 0.8087, 0.1557, 0.6786], ["N", 0.4472, 0.2387, 0.8885], ["La", 0.3537, 0.4533, 0.8786], ["O", 0.7166, 0.6637, 0.5989], ["N", 0.6041, 0.5795, 0.8942], ["O", 0.1815, 0.2076, 0.7208], ["La", 0.1933, 0.4189, 0.3702], ["La", 0.15, 0.6534, 0.8645], ["La", 0.885, 0.1478, 0.4542], ["O", 0.484, 0.3486, 0.6445], ["H", 0.2843, 0.3535, 0.2589], ["H", 0.3286, 0.8306, 0.2038], ["H", 0.3042, 0.389, 0.1986], ["H", 0.7349, 0.2069, 0.2125], ["H", 0.4917, 0.2691, 0.9245], ["H", 0.4221, 0.7426, 0.9064], ["H", 0.3422, 0.1909, 0.8973], ["H", 0.903, 0.6869, 0.9222]]}, "definitions": "The barrier for holes is the channel's valence edge less the insulator's, and that for electrons is the insulator's conduction edge less the channel's. By our own rule, the glass's valence edge passes over one filled level for every 20 anions, which in oxides usually puts it 0.2 to 0.7 eV under the highest, and with nitrogen can put it further. Its conduction edge passes over up to as many empty levels that are spread over fewer than ten atoms.", "notes_on_the_results": {"why_null": "Most of this design's stacks have no gap, so charge can cross their interfaces and pin the line-up. The mean barriers are left null, as are those of each stack with no gap."}, "run_times": ["r²SCAN and HSE06 on the channel in our DFT code, 2 runs (3 to 12 atoms): 22 to 28 s each on 16 vCPUs (AMD EPYC, Intel Xeon).", "melt, quench and vibrations of the glass with PET-MAD, 6 runs (92 atoms): 1,746 to 2,002 s each on 4 vCPUs (AMD EPYC).", "r²SCAN relaxation of the glass in our DFT code, 6 runs (92 atoms): 247 to 709 s each on 16 vCPUs (AMD EPYC, Intel Xeon).", "levels of the glass in our DFT code, once with HSE06 and twice with dielectric-dependent PBE0, 6 runs (92 atoms): 242 to 425 s each on 16 vCPUs (AMD EPYC).", "melt and quench of the film with PET-MAD, 16 runs (115 atoms): 1,530 to 2,993 s each on 4 vCPUs (AMD EPYC).", "relaxation of the sheet on the film with PET-MAD and D3, 16 runs (151 atoms): 333 to 704 s each on 4 vCPUs (AMD EPYC).", "r²SCAN+rVV10 relaxation of the stack in our DFT code, 16 runs (151 atoms): 85 to 222 s each on 16 vCPUs (AMD EPYC)."]}